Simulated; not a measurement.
{"formula": "Rb2HfBrCl5", "space_group": "I4mm", "property": "electric field gradients and quadrupole couplings", "method": {"name": "r²SCAN+rVV10", "program": "dft", "known_error": "In our tests on 74 crystals, 83 quadrupole couplings of various elements lay typically 10% from the measured ones, and within 25% four times in five, though small ones can be far off."}, "notes": ["The gradients are for atoms at rest. Vzz is the tensor's principal value of largest size. A coupling is the size of eQVzz/h, for the isotope's tabulated quadrupole moment Q (Stone, IAEA, INDC(NDS)-0833, 2021). A site's number counts its element's sites in the structure's order.", "Spin–orbit coupling is left out, which can move the gradients at and beside Hf. In our tests it moved some heavy elements' by next to nothing, and Bi's in Bi₂Se₃ by over half.", "The remaining notes are on the crystal's structure and ground state.", "The gap of a halide in r²SCAN+rVV10 is typically 25 to 35% too narrow, by our tests.", "With spin–orbit coupling a gap in r²SCAN+rVV10 is usually too narrow, so it needn't be nearer the real one than the gap without."], "values": {"sites": {"Rb": {"Vzz_1e21_V_per_m2": -0.74, "asymmetry": 0.11, "isotope": "87Rb", "quadrupole_coupling_size_MHz": 2.37, "highest_NQR_line_MHz": 1.19}, "Hf": {"Vzz_1e21_V_per_m2": 5.17, "asymmetry": 0.0, "isotope": "177Hf", "quadrupole_coupling_size_MHz": 421, "highest_NQR_line_MHz": 90.3}, "Br": {"Vzz_1e21_V_per_m2": 11.4, "asymmetry": 0.0, "isotope": "79Br", "quadrupole_coupling_size_MHz": 85.2, "highest_NQR_line_MHz": 42.6}, "Cl1": {"Vzz_1e21_V_per_m2": 4.78, "asymmetry": 0.0, "Vzz_axis": "along c (towards a neighbouring Hf)", "isotope": "35Cl", "quadrupole_coupling_size_MHz": 9.43, "highest_NQR_line_MHz": 4.72}, "Cl2": {"Vzz_1e21_V_per_m2": 4.57, "asymmetry": 0.04, "Vzz_axis": "at right angles to c (towards a neighbouring Hf)", "isotope": "35Cl", "quadrupole_coupling_size_MHz": 9.02, "highest_NQR_line_MHz": 4.51}}}, "structure": {"cell": {"a": 7.145, "c": 10.189}, "sites": [["Rb", "4b", 0, 0.5, 0], ["Hf", "2a", 0, 0, 0.2483], ["Br", "2a", 0, 0, 0.5051], ["Cl", "2a", 0, 0, 0.0083], ["Cl", "8c", 0.242, 0.242, 0.2512]], "relaxed_in": "r²SCAN+rVV10", "starting_structure": "a calculated one from the Alexandria database"}, "ground_state": {"method": "r²SCAN+rVV10", "program": "dft", "energy_above_hull_meV_per_atom": 3, "magnetic_order": "none"}, "notes_on_the_results": {"notes": ["By Löwdin's projections, Cl1's p orbital along the axis of Vzz holds 1.76 electrons, and the two across it 1.87 each on average; Cl2's p orbital along the axis of Vzz holds 1.76 electrons, and the two across it 1.87 each on average. These counts move charge from anions to cations, so they compare only between sites with like neighbours, and to about 0.03 electron. In our tests an imbalance of under 0.2 electron followed the gradient poorly."]}, "run_times": {"this_property": ["r²SCAN+rVV10 single point with electric field gradients (9 atoms, 144 k-points): 15 s on 4 vCPUs (Intel Xeon).", "r²SCAN+rVV10 single point (9 atoms, 144 k-points): 17 s on 4 vCPUs (Intel Xeon).", "Together these used 2.1 vCPU-minutes."]}}